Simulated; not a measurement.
{"film": "amorphous In–Ga–Zn oxide (In:Ga:Zn = 1:3:6)", "defect": "an oxygen vacancy", "method": "Plane-wave PAW DFT in VASP 6.6.1, with the potentials In_d, Ga_d_GW, Zn, O and H, at 450 eV, in a periodic amorphous cell of about 72 metal atoms, made self-consistent at the one k-point (¼, ¼, ¼). Each run begins with a rough one in PBEsol, which in a charged cell gives a BRMIX warning, as it starts from neutral atoms. Every run is a single point at a structure that r²SCAN relaxed in our DFT code, in a cell that a learned potential had quenched. A defect's structure is a minimum from a search about one site. It needn't be the lowest there, nor its charge the stable one. The cell has one defect for about 100 O, and a uniform background cancels any charge. Its O are matched to the perfect film's by the least movement, which also names any vacant site, and a distance from the defect is from the nearest of that site and its H. r²SCAN and LAK are meta-GGAs, and HSE06 is a screened hybrid. A hyperfine coupling, as ESR or ENDOR sees it, is between the cell's one unpaired electron and a nucleus, with the atoms at rest, scalar relativity and no spin–orbit coupling. It has an isotropic (Fermi contact) part and a dipolar one, and its principal values include both. The core's polarisation is included for O, and left out for the metals. The nuclear g-factors are 5.586 for ¹H, −0.758 for ¹⁷O, 1.231 for ¹¹⁵In, 1.344 for ⁶⁹Ga and 0.350 for ⁶⁷Zn, from PySCF's table. An atom's spin is that within its own sphere, so the atoms' spins add up to less than one, and H's small sphere holds only about 37% of a neutral H atom's. The spread is the share of the atoms over which the spin lies, by the participation ratio of their spins' sizes. The pattern's standard deviation is that in field of all the ESR lines together, resolved splittings included, from the couplings of all the cell's In, Ga and H, taken as those isotopes, over all directions, at a g of 2 and in a much greater field. It isn't one line's width, and where one nucleus gives most of it, ESR may see separate lines. In, Ga and Zn count as bonded to O within 2.65, 2.35 and 2.5 Å, and to H within 2.45, 2.2 and 2.25, and H to O within 1.3.", "film's_making": "The film is modelled by 8 cubic, periodic and stoichiometric cells of 154 atoms, with no surface and no hydrogen of their own. A learned potential cooled each from a melt, at 10 K/ps from 1,900 to 700 K, at no pressure. r²SCAN relaxed the cells to zero pressure, though a cube keeps a shear stress of about 1 GPa, and aged them: it put a vacancy (neutral, and +2) or a proton at each O, or a hydride beside each metal atom, relaxed, undid that and relaxed again, and kept any form that was over 0.04 eV lower with no O–O or metal–metal bond. A wider search can still find lower ones. A sputtered or ALD film isn't made so, and its structure may differ.", "known_errors": "Such a form is almost never the stable one, and many sites have none. Of about 2,100, 99% lay over the mean of the two neighbouring charges in HSE06, and a neutral H atom by 1.7 to 3.2 eV. In eight small radicals in r²SCAN, each element's largest principal values were on average within 3% of those of PySCF with all electrons. In another, whose spin lies in a p orbital of O, r²SCAN's isotropic part there was 50% too large, and HSE06's 4%. At a Zn with spin in its d shell, the core's term that is left out can exceed the isotropic coupling. In six defects' cells in r²SCAN, four k-points moved the largest isotropic coupling by at most 3%, though in three the gap closed, so a larger cell, which wasn't tried, might not hold the electron so. LAK's and HSE06's values are at r²SCAN's structure, and would differ at their own. No second code has repeated a film.", "lab_check": "Against the largest principal values at ten nuclei, of interstitial Zn in ZnSe, H in CaF₂, muonium in MgO and the radicals ZnH, GaO and InO, HSE06's median miss was 5%, with eight within 30%, which passes our bars of 15% and three quarters. r²SCAN's was 5%, and LAK's 6%. But the only Ga and In among them, in GaO and InO, were 46 and 68% too small in HSE06, 30 and 44% in r²SCAN, and 10 and 12% in LAK. We found no measured coupling of a vacancy, or in a film.", "series": "Hyperfine couplings: oxygen vacancies in amorphous In–Ga–Zn oxide (In:Ga:Zn = 1:3:6)", "cell": {"name": "cell 2, site 80", "atoms_with_no_defect": "In7 Ga21 Zn42 O84", "side_Å": 12.38, "film's_density_g/cm³": 5.44}, "charge": "+1", "metals_about_the_vacant_site_in_the_perfect_film": "InGaZn2", "atoms_within_4_Å_of_the_defect_or_described_below,_by_their_numbers_in_this_cell,_xyz_in_Å": "the vacant site: 0.00 0.00 0.00; Ga 7: 1.66 -0.13 0.82; Zn 37: 0.00 -1.79 -0.85; Zn 56: 0.07 1.68 -1.59; O 113: 1.02 -1.33 2.08; O 136: -1.90 -1.64 -1.01; O 77: -1.56 0.97 -2.11; In 2: -2.75 0.23 -0.56; O 88: 0.34 3.02 -0.24; O 134: 3.01 -0.43 -0.41; O 119: 2.26 1.34 1.72; O 101: 1.12 -1.95 -2.38; O 86: 1.68 1.30 -2.55; O 70: -2.81 1.71 0.91; Ga 25: -0.46 -1.31 3.26; Zn 62: -1.13 3.22 0.99; O 104: -0.56 -3.60 -0.03; Zn 45: -2.22 1.26 2.76; Zn 66: 2.17 3.01 0.70; Zn 29: 3.28 1.31 -1.42; Zn 40: 0.86 -3.39 1.52; O 149: -2.11 -0.60 3.13; In 0: 4.14 1.19 2.73", "electrons": "one more than O²⁻, OH⁻, H⁻ and H₂ need", "spin's_spread": {"r²SCAN": 0.058, "LAK": 0.058, "HSE06": 0.051}, "atom_with_the_most_spin_in_its_sphere": {"r²SCAN": "Ga 7", "LAK": "Ga 7", "HSE06": "Ga 7"}, "nuclei,_which_are_any_H_and_the_atoms_with_the_most_spin_or_contact_density": [{"nucleus": "⁶⁹Ga of atom 7", "neighbours": "O at 1.83, 1.85 and 1.86 Å; nearest metal Zn at 2.88 Å", "from_the_defect_Å": 1.85, "in_the_perfect_film": "O at 1.83, 1.85, 1.87 and 1.87 Å; nearest metal Zn at 2.97 Å", "moved_from_there_Å": 0.13, "spin_in_s,_p_and_d": {"r²SCAN": "0.052 0.075 0.013", "LAK": "0.053 0.074 0.012", "HSE06": "0.054 0.078 0.015"}, "isotropic_coupling_MHz": {"r²SCAN": 991, "LAK": 1008, "HSE06": 1014}, "principal_values_MHz": {"r²SCAN": [936, 940, 1097], "LAK": [951, 953, 1122], "HSE06": [956, 960, 1124]}}, {"nucleus": "¹⁷O of atom 134", "neighbours_(and_how_many_O_each_metal_has)": "Ga at 1.85 Å (3 O), Zn at 2.02 Å (4 O), In at 2.18 Å (6 O)", "from_the_defect_Å": 3.07, "in_the_perfect_film": "Ga at 1.87 Å (4 O), Zn at 2.02 Å (4 O), In at 2.20 Å (6 O)", "moved_from_there_Å": 0.1, "spin_in_s,_p_and_d": {"r²SCAN": "0.005 0.085 0.000", "LAK": "0.005 0.087 0.000", "HSE06": "0.005 0.084 0.000"}, "isotropic_coupling_MHz": {"r²SCAN": -40.8, "LAK": -44.3, "HSE06": -40.1}, "principal_values_MHz": {"r²SCAN": [-23.8, -24.1, -74.7], "LAK": [-28.0, -28.4, -76.6], "HSE06": [-23.0, -23.2, -74.0]}}, {"nucleus": "⁶⁷Zn of atom 37", "neighbours": "O at 1.91, 1.91 and 2.06 Å; nearest metal Ga at 2.88 Å", "from_the_defect_Å": 1.98, "in_the_perfect_film": "O at 1.93, 1.93, 1.96 and 2.09 Å; nearest metal Ga at 2.97 Å", "moved_from_there_Å": 0.08, "spin_in_s,_p_and_d": {"r²SCAN": "0.033 0.039 0.010", "LAK": "0.033 0.040 0.010", "HSE06": "0.036 0.040 0.008"}, "isotropic_coupling_MHz": {"r²SCAN": 151, "LAK": 143, "HSE06": 155}, "principal_values_MHz": {"r²SCAN": [141, 145, 165], "LAK": [133, 137, 159], "HSE06": [146, 149, 170]}}, {"nucleus": "¹⁷O of atom 113", "neighbours_(and_how_many_O_each_metal_has)": "Ga at 1.86 Å (3 O), Ga at 1.90 Å (4 O), Zn at 2.15 Å (5 O), Zn at 2.22 Å (4 O)", "from_the_defect_Å": 2.67, "in_the_perfect_film": "Ga at 1.87 Å (4 O), Ga at 1.89 Å (4 O), Zn at 2.09 Å (4 O), Zn at 2.15 Å (5 O)", "moved_from_there_Å": 0.15, "spin_in_s,_p_and_d": {"r²SCAN": "0.008 0.071 0.000", "LAK": "0.008 0.076 0.000", "HSE06": "0.008 0.068 0.000"}, "isotropic_coupling_MHz": {"r²SCAN": -68.6, "LAK": -71.5, "HSE06": -69.7}, "principal_values_MHz": {"r²SCAN": [-54.3, -54.6, -97.0], "LAK": [-57.3, -57.8, -99.4], "HSE06": [-55.4, -56.0, -97.7]}}, {"nucleus": "⁶⁷Zn of atom 56", "neighbours": "O at 1.86, 1.91 and 1.92 Å; nearest metal Zn at 2.98 Å", "from_the_defect_Å": 2.32, "in_the_perfect_film": "O at 1.92, 1.95, 1.98 and 2.05 Å; nearest metal In at 3.09 Å", "moved_from_there_Å": 0.27, "spin_in_s,_p_and_d": {"r²SCAN": "-0.002 0.002 0.009", "LAK": "-0.003 0.002 0.010", "HSE06": "-0.001 0.003 0.007"}, "isotropic_coupling_MHz": {"r²SCAN": -8.7, "LAK": -12.8, "HSE06": -6.2}, "principal_values_MHz": {"r²SCAN": [-5.2, -10.0, -10.9], "LAK": [-9.0, -14.2, -15.1], "HSE06": [-2.8, -7.6, -8.3]}}, {"nucleus": "¹¹⁵In of atom 0", "neighbours": "O at 2.08, 2.14, 2.14, 2.16 and 2.19 Å; nearest metal Zn at 3.17 Å", "from_the_defect_Å": 5.1, "in_the_perfect_film": "O at 2.08, 2.12, 2.14, 2.16 and 2.19 Å; nearest metal Zn at 3.17 Å", "moved_from_there_Å": 0.05, "spin_in_s,_p_and_d": {"r²SCAN": "0.003 0.002 0.000", "LAK": "0.003 0.002 0.000", "HSE06": "0.003 0.002 0.000"}, "isotropic_coupling_MHz": {"r²SCAN": 92.4, "LAK": 77.9, "HSE06": 80.7}, "principal_values_MHz": {"r²SCAN": [90.3, 90.4, 96.3], "LAK": [75.7, 75.8, 82.1], "HSE06": [78.7, 78.7, 84.7]}}], "ESR_pattern's_standard_deviation_mT": {"whole": {"r²SCAN": 40.9, "LAK": 41.3, "HSE06": 41.5}, "without_the_nucleus_that_adds_most": {"r²SCAN": 9.6, "LAK": 8.3, "HSE06": 8.4}}, "run_times": ["r²SCAN single point with spin, and hyperfine couplings, in VASP (153 atoms): 1,586 s on 16 vCPUs (AMD EPYC).", "LAK single point with spin, and hyperfine couplings, in VASP (153 atoms): 2,194 s on 16 vCPUs (AMD EPYC).", "HSE06 single point with spin, and hyperfine couplings, in VASP (153 atoms): 2,880 s on 32 vCPUs (AMD EPYC)."]}